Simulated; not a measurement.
{"material": "amorphous Zn₆₄Sn₃₆ oxide", "nominal_atomic_percent": {"O": 57.63, "Sn": 15.25, "Zn": 27.12}, "how_its_cells_were_made": "The learned potential PET-MAD-S 1.6 cooled 6 melts of about 99 atoms (starting temperature 3300 to 3800 K) at 72 to 84 K/ps, with its pressure corrected to DFT's, to 45% of their starting temperature, and then to 300 K in a few ps. VASP, in r²SCAN+rVV10 without spin, then relaxed each glass's atoms and volume at 0 K. Springs kept the hot anions from pairing. So fast a quench leaves more disorder than a real glass has, and the composition may really crystallise or unmix.", "cell": "Number 2 of 6. One cell's values scatter about the glass's.", "atoms_in_the_cell": {"O": 57, "Sn": 15, "Zn": 27}, "structure": {"method": "A learned potential's quench, last relaxed in r²SCAN+rVV10 by our DFT code.", "cubic_cell_side_angstrom": 10.637, "positions_angstrom": {"O": [[10.46, 8.84, 3.47], [0.73, 3.46, 5.15], [1.22, 0.34, 5.05], [2.2, 2.85, 9.38], [8.94, 9.87, 5.57], [8.18, 2.83, 1.9], [3.01, 5.09, 3.94], [0.07, 0.8, 2.37], [8.93, 4.69, 4.66], [9.25, 4.59, 7.32], [10.0, 3.91, 10.19], [5.73, 2.87, 10.04], [0.18, 3.77, 2.17], [1.71, 8.41, 1.15], [7.06, 8.41, 1.23], [1.56, 5.67, 7.0], [10.41, 6.61, 9.25], [4.68, 6.92, 0.25], [3.99, 4.98, 8.97], [0.06, 1.3, 10.51], [8.26, 10.3, 2.87], [3.04, 8.19, 4.1], [7.2, 5.35, 1.43], [1.88, 5.14, 0.8], [5.58, 6.56, 3.71], [10.52, 9.48, 8.55], [1.89, 8.27, 6.42], [10.49, 1.56, 7.61], [7.94, 2.45, 7.56], [2.4, 1.73, 1.32], [0.78, 6.42, 4.22], [5.53, 7.96, 7.55], [4.08, 10.52, 6.41], [9.71, 6.59, 1.56], [3.87, 2.13, 4.21], [9.83, 7.23, 6.81], [6.48, 1.22, 5.23], [2.3, 10.36, 10.04], [4.2, 6.21, 6.25], [5.88, 1.27, 2.03], [5.1, 9.62, 9.79], [8.13, 7.46, 3.87], [7.25, 6.01, 6.51], [5.67, 3.63, 6.72], [7.88, 7.81, 9.34], [7.75, 0.44, 10.48], [2.6, 7.66, 9.14], [7.46, 10.3, 7.95], [7.13, 5.41, 9.3], [2.98, 2.7, 6.67], [6.53, 3.93, 4.15], [9.79, 9.36, 0.6], [5.16, 1.27, 8.16], [9.03, 1.78, 4.64], [4.33, 9.51, 1.71], [5.73, 8.96, 4.84], [4.55, 3.88, 1.73]], "Sn": [[4.79, 1.83, 6.13], [8.73, 9.62, 9.46], [2.48, 6.6, 5.34], [10.08, 0.11, 4.13], [0.85, 7.7, 7.99], [8.62, 6.29, 8.16], [7.57, 3.96, 6.03], [1.02, 3.12, 0.4], [0.95, 10.41, 0.91], [8.85, 8.36, 2.21], [3.5, 8.73, 0.02], [5.87, 7.17, 5.65], [5.43, 9.9, 7.84], [6.68, 6.79, 0.11], [4.08, 1.96, 2.27]], "Zn": [[3.75, 5.14, 0.29], [6.12, 10.22, 0.95], [2.5, 4.2, 7.92], [0.58, 6.63, 0.35], [8.9, 1.13, 1.33], [2.66, 9.74, 5.38], [7.57, 5.64, 3.43], [9.95, 3.22, 3.78], [4.87, 4.78, 3.5], [7.18, 10.11, 4.56], [6.5, 3.43, 1.08], [9.12, 4.62, 1.2], [9.5, 7.93, 5.11], [6.95, 1.63, 9.06], [3.97, 2.16, 9.45], [4.06, 6.76, 8.17], [10.53, 5.14, 5.85], [8.67, 0.86, 6.66], [7.19, 2.11, 3.55], [1.45, 7.98, 3.03], [2.59, 3.44, 4.83], [9.62, 3.07, 8.52], [1.36, 5.17, 2.79], [0.95, 0.57, 8.81], [4.82, 8.34, 3.14], [1.12, 1.87, 6.22], [5.74, 4.24, 8.56]]}}, "density": {"method": "The volume that VASP's r²SCAN+rVV10 gave after the learned potential's quench.", "known_error": "It was 4% from the measured density (root mean square) in 45 oxide glasses and dense films.", "g_per_cm3": 6.15}, "thermal_conductivity": {"method": "Calculated by the harmonic theory of Allen and Feldman, in r²SCAN+rVV10 without spin, by our plane-wave PAW DFT code. That relaxed the cell's atoms again at its volume, to 0.003 eV/Å, and found its force constants by perturbation theory, at 500 eV and Γ. They were interpolated to 4×4×4 wavevectors, with the long-ranged forces of the Born charges. A mode's diffusivity sums its couplings to the others by the heat flux, and we gave that sum's delta function a Gaussian's standard deviation of 0.97 meV, which is four spacings of the lower half of the modes. The modes have Bose–Einstein statistics, and the structure is frozen at every temperature. Anharmonicity, the long free paths of sound waves, any electrons' heat and a film's interfaces are left out.", "known_error": "It usually reads low, and it failed its check on films. For about 55 bulk oxide glasses at room temperature, it gave a median 0.8 of the measured value, and 0.65 to 1.1 for eight in ten. About a quarter of those were measured as diffusivities, which we multiplied by our own heat capacities. For 19 oxide and nitride films the median was 0.8 too, but that range was 0.5 to 1.6, and it predicted the changes between one laboratory's films no better than assuming none. In–Zn and In–Ga–Zn oxides read 0.45 to 0.75, and no oxide of Hf or Zr could be checked. Other temperatures are nearly unchecked, and the cold values can be much lower still, as Si₃N₄'s was at 100 K.", "at_300_k_w_per_m_k": 0.817, "along_x_y_and_z_at_300_k_w_per_m_k": [0.831, 0.796, 0.824], "by_temperature_w_per_m_k": {"100 K": 0.461, "150 K": 0.606, "200 K": 0.705, "250 K": 0.772, "300 K": 0.817, "400 K": 0.871, "500 K": 0.901, "600 K": 0.918}}, "dielectric_response": {"method": "Perturbation theory in r²SCAN+rVV10 by our DFT code, on a shifted 2×2×2 mesh, with the ions' part from the harmonic modes at Γ. One soft mode can dominate that part in a cell.", "known_error": "These weren't themselves checked against measurements. In 356 oxide cells both constants were a median 2% above those of a method in VASP, whose static constant erred by about 25% against measured oxides. That one was 1.6 to 1.8 times too high for five of nine films with much La or Zr, and only 0.4 to 0.6 of the four highest measured constants, those of Nb₂O₅, SrTa₂O₆, LaLuO₃ and a bismuth borate.", "electronic_dielectric_constant": 4.43, "static_dielectric_constant": 13.8, "mean_born_charges_e": {"O": -2.07, "Sn": 3.96, "Zn": 2.18}}, "run_times": ["r²SCAN+rVV10 relaxation, perturbation theory with a field and Allen–Feldman sums in our DFT code (99 atoms): 721 s on 16 vCPUs (AMD EPYC)."]}